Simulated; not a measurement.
{"formula": "Cu2SnS3", "space_group": "Cc", "property": "point defect", "of": {"defect": "Pm on Cu's site", "site": ["Cu", "4a", 0.0098, 0.2477, 0.4995]}, "method": {"name": "r²SCAN supercell at one k-point, searched from several starting structures in PBEsol, corrected for its size, and set against HSE06's band edges, with the 4f electrons of Pm held in the core, as many as Pm³⁺ has", "program": "VASP 6.6.1, with our DFT code for the band edges and the permittivity, and pydefect 0.10.1 for the correction", "known_error": "This sort of defect wasn't checked systematically, but donors' levels deeper than 0.1 eV were 0.4 eV from measured ones on average, and anion vacancies' 0.6 eV; any level at which the 4f shell of Pm gains or loses an electron is missing, and so is any charge that needs one; formation energies were 0.5 eV off for Schottky and Frenkel pairs, nearly all in halides, and a like calculation of neutral oxygen vacancies was 0.8 eV off; those tests had no host whose gap r²SCAN closes."}, "notes": ["Only the nearest neighbours are listed, so longer bonds may be left out.", "The values leave out spin–orbit coupling.", "The remaining notes are on the crystal's structure and ground state.", "r²SCAN puts Cu's and Ag's filled d levels too high, so such a compound's gap is typically 0.6 to 1.1 eV too narrow, and can close."], "caution": "Some of these results are doubtful; see the notes after them.", "values": {"stable_charges": null, "transition_levels": null, "formation_energy_with_fermi_level_at_valence_band_top_eV": null, "formation_energy_with_fermi_level_in_mid_gap_eV": null}, "structure": {"cell": {"a": 6.642, "b": 11.502, "c": 6.665, "beta": 109.64}, "sites": [["Cu", "4a", 0, 0.0819, 0], ["Cu", "4a", 0.0098, 0.2477, 0.4995], ["Sn", "4a", 0.0211, 0.4072, 0.0168], ["S", "4a", 0.371, 0.0904, 0.1171], ["S", "4a", 0.3756, 0.2606, 0.6352], ["S", "4a", 0.4062, 0.4155, 0.1353]], "relaxed_in": "r²SCAN", "starting_structure": "a measured one from the Crystallography Open Database"}, "ground_state": {"method": "r²SCAN", "program": "our DFT code", "energy_above_hull_meV_per_atom": 19, "magnetic_order": "none"}, "notes_on_the_results": {"notes": ["Charges from +2 to 0 were calculated, in a supercell of 48 atoms whose images lie 10.2 Å apart. There, at one mean-value k-point, away from Γ, VASP relaxed ten defect structures with PBEsol, and then, with r²SCAN, the best at each charge that the defect held. A relaxation stops, often at its first step in the second functional, once it is predicted to gain under 4 meV more in the first or 8 meV in the second, and that gain is counted. One that runs out of steps may have up to 50 meV left. The size correction (after Kumagai and Oba) uses a static permittivity of 13.9 to 14.7 by axis, from our DFT code's perturbation theory with r²SCAN. That functional gives this crystal next to no gap, so the permittivity is a rough one, from a coarse k-mesh that avoids the points of high symmetry. Of two sites it is on the one that is lowest at a charge of +2, by 0.05 eV in PBEsol. Its other charges were started only there, and on another site its levels may differ.", "The band edges are HSE06's, by our DFT code, 0.6 eV apart. Aligned by the mean electrostatic potential, HSE06's valence-band top lies 0.61 eV below r²SCAN's, and its conduction-band bottom 0.06 eV below r²SCAN's, whose gap is 0.02 eV with the supercell's settings. Since its bands meet or nearly do, r²SCAN's edges needn't be the same states as HSE06's, so whatever rests on them is rough. Unless it is said below, a deep level stays put while those edges move, so its depth changes by that edge's shift.", "The defect's levels aren't settled, since at a charge of 0 the whole cell rearranged. Started from the same rearrangement, the perfect supercell gains nothing that matters in PBEsol, so the rearrangement is the defect's own, and reaches too far for this cell.", "The study goes on without counting those runs of the defect, so none of the numbers below is settled. As the Fermi level rises through the gap, the defect's charge goes from +2 to +1, then 0. (+2/+1) isn't settled: at a charge of +1, not every starting structure settled in the search for a distortion that traps its electron. (+1/0) isn't settled: at a charge of +1, not every starting structure settled in the search for a distortion that traps its electron. It isn't known whether the defect can turn negative.", "At a charge of +2, it has 4 S at 2.62 to 2.92 Å, where Cu had 4 S at 2.29 to 2.33 Å, and lies 0.7 Å off the site.", "Formation energy, not settled: 2.22 eV with the Fermi level in mid-gap (1.64 eV at the valence-band top and 2.74 eV or less at the conduction-band bottom), under the conditions of growth that favour the defect most, with chemical potentials, counted from the elements at 0 K, of −4.80 eV for Pm and 0.00 eV for Cu, in equilibrium with solid SnS from the Materials Project and solid PmCuS₂ (structure by analogy). These energies put the crystal 19 meV per atom above its competing phases of other formulas, which is within the functional's error, so it is taken as level with them, which narrows the chemical potentials' range or fixes them.", "At a charge of 0 at least one starting structure didn't settle, or rearranged the whole cell, and is left out. The 4f electrons of Pm are held in the core, so any band edge, level or trapping that they would bring is left out.", "These further numbers aren't settled. Another state at a charge of 0 isn't counted, since the whole cell rearranged. If it is counted, then by r²SCAN's own states, at +2, +1 and 0, the metastable (+1/0) lies 0.08 eV below the conduction-band bottom, (+2/+1) lies 0.10 eV inside the conduction band and the uncounted state at a charge of 0 misses being stable by 0.02 eV."]}, "run_times": {"this_property": ["Our DFT code, r²SCAN single point, 2 runs (12 atoms): 12 s (36 k-points) and 23 s (180 k-points) on 4 vCPUs (AMD EPYC).", "Our DFT code, HSE06 single point with band energies, 2 runs (12 atoms, 4×4×4 k-mesh): 2.0 min (bands at 4 k-points) and 2.3 min (bands at 5 k-points) on 16 vCPUs (AMD EPYC).", "Our DFT code, HSE06 single point (12 atoms, 4×4×4 k-mesh): 76 s on 16 vCPUs (AMD EPYC).", "Our DFT code, r²SCAN single point with band energies (12 atoms, 84 k-points, bands at 4 k-points): 12 s on 4 vCPUs (AMD EPYC).", "Our DFT code, r²SCAN DFPT permittivity and Born charges with their ground state (12 atoms, 36 k-points): 3.0 min on 16 vCPUs (AMD EPYC).", "Our DFT code, r²SCAN DFPT Γ-point phonons with their ground state (12 atoms, 36 k-points): 22 min on 16 vCPUs (AMD EPYC).", "pydefect, finite-size charge corrections, 7 runs: 2 s each on 4 vCPUs (AMD EPYC), summing to 14 s.", "Its runs, timed or not, include those on the perfect crystal, and any on an element, but not those behind its hull of competing phases."]}}